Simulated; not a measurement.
{"formula": "Ca8In2Al", "space_group": "Immm", "property": "orbital make-up of the electronic states", "method": {"name": "r²SCAN, with Löwdin's projections of the states", "program": "our DFT code", "known_error": "In our tests on 61 crystals, our DFT code and VASP agreed within 0.05 eV on a centre and 1 point on a share nine times in ten, but another choice of orbitals often changes a share by 10 to 60% of itself, and typically moves a centre by 0.1 eV, or by 0.3 for an early metal's d and 0.7 for a metal's p."}, "notes": ["Our DFT code projects the states on free atoms' orbitals, made orthogonal by Löwdin's method, and our own script averages over energy, so counts and shares are approximate.", "A shell's centre is the mean energy of the middle 80% of its filled states, over all its element's atoms, and its marks are the means around their 10% and 90% points. Its count includes its share of the bonds, so a formally empty shell has one too.", "Energies are from the Fermi level, and states are counted down to −17 eV. A shell may have gaps between its marks, so its centre is a mean and needn't be a level. Weight in a distant band can pull a mark far out, and the centre too.", "Densities of states are of both spins, and are converged to about 5%, except beside narrow peaks and in dips. Those at the Fermi level are averaged over about 0.1 eV, so beside a steep edge they take in its tail.", "The rest of the states lies in shells that aren't named, such as most elements' outer s, or in no orbital, as between the atoms. Most metals' empty p shells aren't projected on, so their neighbours' counts and shares take in part of that weight.", "The empty d shell of Ca is projected on for the shares, and not for the counts.", "The d shell of Ca is wide enough to take in part of the neighbours' states, so its weight at the Fermi level can be too high.", "These states are calculated without spin–orbit coupling, which would split In 5p."], "caution": "The crystal's structure or ground state is in some doubt; see the notes after the results.", "structure": {"cell": {"a": 5.521, "b": 7.691, "c": 16.869}, "sites": [["Ca", "4g", 0, 0.2626, 0], ["Ca", "4i", 0, 0, 0.1832], ["Ca", "8l", 0, 0.2337, 0.3563], ["In", "4j", 0.5, 0, 0.316], ["Al", "2b", 0, 0.5, 0.5]], "relaxed_in": "r²SCAN", "starting_structure": "a calculated one from the Alexandria database"}, "values": {"filled_shells": {"In 5s": {"electrons_per_atom": 1.6, "centre_eV": -5.24, "lower_mark_eV": -5.8, "upper_mark_eV": -3.2}, "In 5p": {"electrons_per_atom": 4.0, "centre_eV": -1.18, "lower_mark_eV": -2.5, "upper_mark_eV": -0.5}, "Al 3p": {"electrons_per_atom": 3.8, "centre_eV": -1.21, "lower_mark_eV": -2.5, "upper_mark_eV": -0.5}}, "states_at_the_fermi_level_per_eV_per_atom": 0.36, "mean_states_per_eV_per_atom_in_ranges_from_the_fermi_level": {"−1.5 to 0 eV": 0.71, "−0.3 to 0 eV": 0.26, "0 to 0.3 eV": 0.49, "0 to 1.5 eV": 0.89}, "shares_at_the_fermi_level_percent": {"Ca 3d": 65, "In 5p": 8, "Al 3p": 4, "the rest": 23}, "states_at_the_fermi_level_per_eV_per_atom_of_its_element": {"Ca 3d": 0.32, "In 5s": 0.004, "In 5p": 0.17, "Al 3p": 0.17}}, "ground_state": {"method": "r²SCAN", "program": "our DFT code", "energy_above_hull_meV_per_atom": 45, "magnetic_order": "ferromagnetic", "kind_of_order_is_decided_in_this_method": false}, "notes_on_the_results": {"notes": ["Within 1.5 eV of the Fermi level the density of states, per eV and atom and averaged over about 0.1 eV, is highest (1.50) at −0.60 eV. It stays above half of that from −1.03 to −0.43 eV. Within 1.5 eV of the Fermi level it is lowest (0.22) at −0.25 eV.", "The remaining notes are on the crystal's structure and ground state.", "The magnetic order is undecided, since no order with opposed spins was tried. DFT often gives a metal weak moments that the real one lacks, so this one's may not be real."]}, "run_times": {"this_property": ["Our DFT code, r²SCAN single point with density of states, 4 runs (11 atoms, 13×13×13 k-mesh for the density of states, spin-polarised): from 2.2 min (7×7×7 k-mesh) to 5.3 min (10×10×10 k-mesh) on 16 vCPUs (AMD EPYC), summing to 14 min.", "Of these, the runs added for the analysis of the shells (methods run: r²SCAN) used 2.0 vCPU-hours.", "Of these, the runs added for the analysis of the Fermi level (methods run: r²SCAN) used 1.7 vCPU-hours.", "A calculation may also rest on runs that weren't added for it."]}}